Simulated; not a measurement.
{"formula": "CsLiSi2O5", "space_group": "P2_1", "property": "electric field gradients and quadrupole couplings", "method": {"name": "r²SCAN", "program": "dft", "known_error": "In our tests on 74 crystals, 83 quadrupole couplings of various elements lay typically 10% from the measured ones, and within 25% four times in five, though small ones can be far off."}, "notes": ["The gradients are for atoms at rest. Vzz is the tensor's principal value of largest size. A coupling is the size of eQVzz/h, for the isotope's tabulated quadrupole moment Q (Stone, IAEA, INDC(NDS)-0833, 2021). A site's number counts its element's sites in the structure's order.", "The remaining notes are on the crystal's structure and ground state.", "The gap in r²SCAN is typically 20 to 30% too narrow, by our tests."], "structure": {"cell": {"a": 6.244, "b": 4.938, "c": 8.377, "beta": 95.42}, "sites": [["Cs", "2a", 0.0385, 0, 0.178], ["Li", "2a", 0.1282, 0.0071, 0.5858], ["Si", "2a", 0.3726, 0.4799, 0.4353], ["Si", "2a", 0.4482, 0.0418, 0.8883], ["O", "2a", 0.1535, 0.3624, 0.4855], ["O", "2a", 0.2123, 0.994, 0.8095], ["O", "2a", 0.369, 0.493, 0.2389], ["O", "2a", 0.4154, 0.7958, 0.4985], ["O", "2a", 0.4821, 0.3537, 0.9541]], "relaxed_in": "r²SCAN", "starting_structure": "a guess, made by putting other elements into another crystal's structure, and relaxing or resizing it with learned potentials"}, "values": {"sites": {"Cs": {"Vzz_1e21_V_per_m2": 10.2, "asymmetry": 0.55, "isotope": "133Cs", "quadrupole_coupling_size_MHz": 0.848, "highest_NQR_line_MHz": 0.176}, "Li": {"Vzz_1e21_V_per_m2": 0.25, "asymmetry": 0.48, "Vzz_axis": "at 72° to its shortest bond (to O)", "isotope": "7Li", "quadrupole_coupling_size_MHz": 0.239, "highest_NQR_line_MHz": 0.124}, "Si1": {"Vzz_1e21_V_per_m2": -3.9, "asymmetry": 0.09}, "Si2": {"Vzz_1e21_V_per_m2": -3.9, "asymmetry": 0.09}, "O1": {"Vzz_1e21_V_per_m2": 4.53, "asymmetry": 0.28, "isotope": "17O", "quadrupole_coupling_size_MHz": 2.81, "highest_NQR_line_MHz": 0.829}, "O2": {"Vzz_1e21_V_per_m2": 4.07, "asymmetry": 0.3, "isotope": "17O", "quadrupole_coupling_size_MHz": 2.52, "highest_NQR_line_MHz": 0.742}, "O3": {"Vzz_1e21_V_per_m2": 8.17, "asymmetry": 0.28, "isotope": "17O", "quadrupole_coupling_size_MHz": 5.06, "highest_NQR_line_MHz": 1.49}, "O4": {"Vzz_1e21_V_per_m2": 8.38, "asymmetry": 0.49, "isotope": "17O", "quadrupole_coupling_size_MHz": 5.19, "highest_NQR_line_MHz": 1.49}, "O5": {"Vzz_1e21_V_per_m2": 8.52, "asymmetry": 0.1, "isotope": "17O", "quadrupole_coupling_size_MHz": 5.28, "highest_NQR_line_MHz": 1.58}}}, "ground_state": {"method": "r²SCAN", "program": "dft", "energy_above_hull_meV_per_atom": 0, "magnetic_order": "none"}, "run_times": {"this_property": ["r²SCAN single point with electric field gradients (18 atoms, 150 k-points): 8 s on 16 vCPUs (AMD EPYC)."]}}